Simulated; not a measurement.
{"formula": "YbY2RhPd2Pb3", "space_group": "Amm2", "property": "magnetic ground state among collinear orders", "method": {"name": "r²SCAN", "program": "dft", "known_error": "On compounds of Ce, Yb and the actinides in our tests, it told rightly whether a magnet has a net moment or is an antiferromagnet in 29 of 41, and gave moments to 30 of 43 that have no magnetic order. Its competing phases and elements may have used any of our builds. Put on one zero, their energies agreed within 0.13 meV per atom in nine of ten, but about one magnetic run in fifty ended in another state."}, "notes": ["The moments are spins alone, and a site's is that within a sphere whose radius is about 0.4 of its atom's shortest bond.", "The values with spin–orbit coupling rest on a further run, with no atom moved and the spins started along c. All the others leave it out.", "r²SCAN binds trivalent Yb too weakly, by about 0.6 eV for each Yb atom beyond its usual error, and divalent YbCl₂ by 0.4, in our tests against measurement. It also puts Yb's filled 4f levels too high, which narrows the gap of a compound of divalent Yb or closes it."], "caution": "Some of these results are doubtful; see the notes after them.", "structure": {"cell": {"a": 3.788, "b": 13.551, "c": 7.817}, "sites": [["Yb", "2a", 0, 0, 0], ["Y", "4d", 0, 0.1989, 0.4028], ["Rh", "2a", 0, 0, 0.5978], ["Pd", "4e", 0.5, 0.1692, 0.1041], ["Pb", "2b", 0.5, 0, 0.3332], ["Pb", "4e", 0.5, 0.1315, 0.7364]], "relaxed_in": "r²SCAN", "starting_structure": "a calculated one from the Open Quantum Materials Database"}, "values": {"magnetic_order": "antiferromagnetic", "kind_of_order_is_decided_in_this_method": false, "net_moment_μB_per_formula_unit": 0.0, "site_moments_μB": {"Yb": [0.28, -0.28]}, "with_spin_orbit": {"sizes_of_spin_moments_μB": {"Yb": 0.18}}, "without_it_on_the_same_k_points": {"sizes_of_spin_moments_μB": {"Yb": 0.29}}, "list_of_orders": [{"order": "the ground state's order (spins opposed in all of the Yb–Yb pairs at 3.81 Å and 2/3 at 7.80 Å)", "energy_meV_per_magnetic_atom": -5.0}, {"order": "spins opposed in none of the Yb–Yb pairs at 3.81 Å and 2/3 at 7.80 Å", "energy_meV_per_magnetic_atom": -3.2}, {"order": "parallel spins", "energy_meV_per_magnetic_atom": 0}, {"order": "spins opposed in all of the Yb–Yb pairs at 3.81 Å and none at 7.80 Å", "energy_meV_per_magnetic_atom": 0.7}]}, "ground_state": {"method": "r²SCAN", "program": "dft", "energy_above_hull_meV_per_atom": 3}, "notes_on_the_results": {"notes": ["By their coarse meshes of k-points, the list's energies can be several meV off.", "The magnetic order is undecided, since the lowest states are too close to rank with confidence. The values are for one of them. Spins are opposed in all of the Yb–Yb pairs at 3.79 Å. The spins form alternating (111) layers, 3.3 Å apart. DFT often gives a metal weak moments that the real one lacks, so this one's may not be real.", "This is the lowest state found from seven collinear starts. The list's distances and energies, per Yb, are from rougher runs with fewer k-points, on the structure relaxed from parallel spins. With the two compared states relaxed and with the full k-points, this state lies 3.8 meV per Yb below parallel spins. The list leaves out further states, from +0.3 up.", "Spin–orbit coupling takes the ground state's density of states at the Fermi level from 0.85 to 1.13 per eV per atom. So large a change may come from a sharp peak, and is then unreliable."]}}